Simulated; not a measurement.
{"formula": "Fe2V4O13", "space_group": "P2_1/c", "property": "orbital make-up of the electronic states", "method": {"name": "r²SCAN+U (U = 2.5 eV on Fe and 1 eV on V), with Löwdin's projections of the states", "program": "our DFT code", "known_error": "In our tests on eleven compounds of Cr to Ni, VASP's U, which acts on other orbitals than our DFT code's, gave the d states 1 to 9 points more of the valence edge, in one made the lowest empty state another band's, and moved the d states' centre up by up to 0.4 eV and the anion's p down by up to 0.6 in the five where those were compared, while another choice of orbitals often changes a share by 10 to 60% of itself."}, "notes": ["Our DFT code projects the states on free atoms' orbitals, made orthogonal by Löwdin's method, and our own script averages over energy, so counts and shares are approximate.", "A shell's centre is the mean energy of the middle 80% of its filled states, over all its element's atoms, and its marks are the means around their 10% and 90% points. Its count includes its share of the bonds, so a formally empty shell has one too.", "What a shell has below the lowest energy that is counted, as in the 2s bands of N, O and F, is left out, so its count can be short.", "Energies are from the valence-band top, and states are counted down to −12 eV. A shell may have gaps between its marks, so its centre is a mean and needn't be a level. Weight in a distant band can pull a mark far out, and the centre too.", "The U lowers the filled states of the shell that it acts on and raises the empty ones, so these figures depend on its size.", "The shares of the highest filled and the lowest empty state are means over any states that are degenerate with them. Those within 0.3 eV can differ, since a flatter band nearby can outweigh that state.", "The rest of the states lies in shells that aren't named, such as most elements' outer s, or in no orbital, as between the atoms. Most metals' empty p shells aren't projected on, so their neighbours' counts and shares take in part of that weight.", "The remaining notes are on the crystal's structure and ground state.", "In our tests on oxides, the gap in r²SCAN with a U missed measured ones by 0.5 eV on average, and was about as often too wide as too narrow.", "r²SCAN+U can choose the wrong magnetic order, or give one to a crystal that really has none."], "caution": "The crystal's structure or ground state is in some doubt; see the notes after the results.", "values": {"filled_shells": {"Fe 3d": {"electrons_per_atom": 5.5, "centre_eV": -5.58, "lower_mark_eV": -6.6, "upper_mark_eV": -1.7}, "V 3d": {"electrons_per_atom": 2.9, "centre_eV": -3.25, "lower_mark_eV": -4.5, "upper_mark_eV": -1.5}, "O 2p": {"electrons_per_atom": 4.8, "centre_eV": -2.32, "lower_mark_eV": -4.4, "upper_mark_eV": -0.5}}, "shares_within_0.3_eV_of_the_valence_band_top_percent": {"O 2p": 86, "Fe 3d": 9, "V 3d": 3, "the rest": 2}, "shares_within_0.3_eV_of_the_conduction_band_bottom_percent": {"Fe 3d": 63, "V 3d": 29, "O 2p": 7, "the rest": 2}, "shares_of_the_highest_filled_state_percent": {"O 2p": 85, "Fe 3d": 11, "V 3d": 2, "the rest": 3}, "shares_of_the_lowest_empty_state_percent": {"Fe 3d": 59, "V 3d": 35, "O 2p": 4, "the rest": 2}}, "structure": {"cell": {"a": 8.383, "b": 9.401, "c": 14.679, "beta": 103.32}, "sites": [["Fe", "4e", 0.0645, -0.0033, 0.2462], ["Fe", "4e", 0.4515, -0.0013, 0.2686], ["V", "4e", 0.11, 0.7707, 0.9213], ["V", "4e", 0.2071, 0.7137, 0.1557], ["V", "4e", 0.2838, 0.209, 0.8414], ["V", "4e", 0.4952, 0.2143, 0.0778], ["O", "4e", 0.033, 0.1146, 0.1303], ["O", "4e", 0.0919, 0.6194, 0.8622], ["O", "4e", 0.0961, 0.141, 0.8234], ["O", "4e", 0.1011, 0.6115, 0.213], ["O", "4e", 0.0979, 0.7369, 0.0378], ["O", "4e", 0.248, 0.6209, 0.7112], ["O", "4e", 0.2658, 0.1134, 0.3044], ["O", "4e", 0.3048, 0.6541, 0.4236], ["O", "4e", 0.3737, 0.2977, 0.4632], ["O", "4e", 0.388, 0.6371, 0.16], ["O", "4e", 0.3934, 0.1178, 0.7803], ["O", "4e", 0.4238, 0.1123, 0.1512], ["O", "4e", 0.489, 0.6193, 0.8838]], "relaxed_in": "r²SCAN+U (U = 2.5 eV on Fe and 1 eV on V)", "starting_structure": "a calculated one from the Materials Project"}, "ground_state": {"method": "r²SCAN+U", "program": "our DFT code", "energy_above_hull_meV_per_atom": 0, "magnetic_order": "antiferromagnetic"}, "notes_on_the_results": {"notes": ["The remaining notes are on the crystal's structure and ground state.", "The crystal's relaxation moved far from the starting structure."]}, "run_times": {"this_property": ["Our DFT code, r²SCAN+U single point with density of states (76 atoms, 3×3×3 k-mesh, 168-point k-mesh for the density of states, spin-polarised): 33 min on 16 vCPUs (AMD EPYC)."]}}